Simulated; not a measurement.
{"formula": "Cs2HgMnCl6", "space_group": "Fm-3m", "property": "magnetic ground state among collinear orders", "method": {"name": "r²SCAN+U+rVV10 (U = 1.7 eV on Mn)", "program": "dft", "known_error": "On oxides and halides with a U in our tests, it told rightly whether a magnet has a net moment or is an antiferromagnet in 158 of 184, missed measured ordered moments by 0.3 μB on average, and gave an order to 10 of 11 that really have none. Its competing phases and elements may have used any of our builds. Put on one zero, their energies agreed within 0.13 meV per atom in nine of ten, but about one magnetic run in fifty ended in another state."}, "notes": ["The moments are spins alone, and a site's is that within a sphere whose radius is about 0.4 of its atom's shortest bond.", "The values with spin–orbit coupling rest on a further run, with no atom moved and the spins started along c. All the others leave it out.", "In our tests on five chlorides and bromides, the gap in r²SCAN with a U was up to 1.5 eV too narrow."], "caution": "Some of these results are doubtful; see the notes after them.", "structure": {"cell": {"a": 10.358}, "sites": [["Cs", "8c", 0.25, 0.25, 0.25], ["Hg", "4a", 0, 0, 0], ["Mn", "4b", 0.5, 0.5, 0.5], ["Cl", "24e", 0.257, 0, 0]], "relaxed_in": "r²SCAN+U+rVV10 (U = 1.7 eV on Mn)", "starting_structure": "a calculated one from the Alexandria database"}, "values": {"magnetic_order": "antiferromagnetic", "kind_of_order_is_decided_in_this_method": true, "net_moment_μB_per_formula_unit": 0.0, "site_moments_μB": {"Mn": [4.44, -4.44]}, "with_spin_orbit": {"sizes_of_spin_moments_μB": {"Mn": 4.44}}, "without_it_on_the_same_k_points": {"sizes_of_spin_moments_μB": {"Mn": 4.44}}, "list_of_orders": [{"order": "the ground state's order (spins opposed in 2/3 of the Mn–Mn pairs at 7.33 Å)", "energy_meV_per_magnetic_atom": -23}, {"order": "spins opposed in half of the Mn–Mn pairs at 7.33 Å", "energy_meV_per_magnetic_atom": -15.7}, {"order": "parallel spins", "energy_meV_per_magnetic_atom": 0}]}, "ground_state": {"method": "r²SCAN+U+rVV10", "program": "dft", "energy_above_hull_meV_per_atom": 7}, "notes_on_the_results": {"notes": ["By their coarse meshes of k-points, the list's energies can be several meV off.", "The crystal's relaxation began in space group I4/mmm with 10 atoms in the primitive cell, and ended within 0.03 Å of the higher symmetry of space group Fm-3m.", "Spins are opposed in 2/3 of the Mn–Mn pairs at 7.32 Å and in none at 10.36 Å. The spins form alternating (100) layers, 5.2 Å apart. With its spins parallel, the net moment is 5.00 μB per formula unit, which counts the spin outside the spheres too.", "This is the lowest state found from three collinear starts. The list's distances and energies, per Mn, are from rougher runs with fewer k-points, on the structure relaxed from parallel spins. With the two compared states relaxed and with the full k-points, this state lies 23 meV per Mn below parallel spins."]}}